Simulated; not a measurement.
{"series": "dissociative adsorption, as the cover of the other sites changes (reaction: SiH₄(g) → SiH₃* + H*; crystal: Si; face: (001)-2×1; at the two atoms of one dimer (bare Si and bare Si))", "what_changes": "the cover of the other sites", "about": "These values are gathered from the members' own records, and the series may have further members that aren't given here. A pair of members is compared in the methods that have both. The methods disagree on it if two put it in opposite orders, each by more than any stated margin, and it's otherwise too close to tell if one is within that margin. Signs are counted likewise. A percentage is null where the mean size is within the margin. Agreement between methods doesn't show that they're right.", "quantities": [{"quantity": "the barrier from the lowest earlier minimum on the surface to the saddle, in eV", "methods_and_checks": [{"for": ["Br", "Cl", "H"], "about": "Plane-wave PAW DFT on slabs in the DFT code, with no zero-point terms. A learned potential proposed the structures, r²SCAN+rVV10 converged them, and any other method is a single point on those. This sort of step missed our check against measurements. Against 3 measured activation energies of hydrides' and HCl's sticking on Si(001) and Ge(001), with zero-point terms added and the lowest of our mechanisms for each, r²SCAN+rVV10 was off by 0.33 eV on average (98% of their mean size), and too low in each. On the same structures the error was 0.26 eV (77%) in HSE06-D3(BJ), 0.21 eV (62%) in rev-vdW-DF2, 0.19 eV (57%) in RPBE. An apparent activation energy of sticking is only a rough measure of the saddle's energy from the gas. RPBE has no dispersion term, so can put a state that dispersion binds, as it does a large adsorbed molecule, far too high. The methods' agreement is therefore also counted without it. A value “on a cluster” is a hybrid's on the slab, corrected to the named method on a cluster that is cut from it, and so isn't independent of that hybrid's."}, {"for": ["none"], "about": "Plane-wave PAW DFT on slabs in the DFT code, with no zero-point terms. A learned potential proposed the structures, r²SCAN+rVV10 converged them, and any other method is a single point on those. This sort of step missed our check against measurements. Against 3 measured activation energies of hydrides' and HCl's sticking on Si(001) and Ge(001), with zero-point terms added and the lowest of our mechanisms for each, r²SCAN+rVV10 was off by 0.33 eV on average (98% of their mean size), and too low in each. On the same structures the error was 0.26 eV (77%) in HSE06-D3(BJ), 0.21 eV (62%) in rev-vdW-DF2, 0.19 eV (57%) in RPBE. An apparent activation energy of sticking is only a rough measure of the saddle's energy from the gas. RPBE has no dispersion term, so can put a state that dispersion binds, as it does a large adsorbed molecule, far too high. The methods' agreement is therefore also counted without it."}], "members": [{"member": "Br", "r²SCAN+rVV10": 0.21, "CCSD(T) on a cluster": 0.34, "HSE06-D3(BJ)": 0.24, "rev-vdW-DF2": 0.28, "RPBE": 0.24, "ωB97M-V on a cluster": 0.36}, {"member": "Cl", "r²SCAN+rVV10": 0.23, "CCSD(T) on a cluster": 0.36, "HSE06-D3(BJ)": 0.25, "rev-vdW-DF2": 0.3, "RPBE": 0.26, "ωB97M-V on a cluster": 0.38}, {"member": "H", "r²SCAN+rVV10": 0.2, "CCSD(T) on a cluster": 0.32, "HSE06-D3(BJ)": 0.21, "rev-vdW-DF2": 0.28, "RPBE": 0.27, "ωB97M-V on a cluster": 0.33}, {"member": "none", "note": "Its own record lists a doubt.", "r²SCAN+rVV10": 0.23, "HSE06-D3(BJ)": 0.26, "rev-vdW-DF2": 0.3, "RPBE": 0.28}], "agreement": {"margin": 0.03, "all methods but CCSD(T) on a cluster and RPBE and ωB97M-V on a cluster": {"on_each_member's_sign": {"agree": 4, "disagree": 0}, "on_each_pair's_order": {"agree": 0, "disagree": 0, "too_close_to_tell": 6}}, "all methods": {"on_each_member's_sign": {"agree": 4, "disagree": 0}, "on_each_pair's_order": {"agree": 0, "disagree": 0, "too_close_to_tell": 6}}, "HSE06-D3(BJ) against r²SCAN+rVV10": {"on_each_member's_sign": {"agree": 4, "disagree": 0}, "on_each_pair's_order": {"agree": 0, "disagree": 0, "too_close_to_tell": 6}, "mean_difference": 0.0225, "mean_absolute_difference_as_percent_of_the_mean_size": 10.3, "mean_absolute_difference_in_changes_between_members_as_percent_of_their_mean_size": null}, "rev-vdW-DF2 against r²SCAN+rVV10": {"on_each_member's_sign": {"agree": 4, "disagree": 0}, "on_each_pair's_order": {"agree": 0, "disagree": 0, "too_close_to_tell": 6}, "mean_difference": 0.0725, "mean_absolute_difference_as_percent_of_the_mean_size": 33.3, "mean_absolute_difference_in_changes_between_members_as_percent_of_their_mean_size": null}, "RPBE against r²SCAN+rVV10": {"on_each_member's_sign": {"agree": 4, "disagree": 0}, "on_each_pair's_order": {"agree": 0, "disagree": 0, "too_close_to_tell": 6}, "mean_difference": 0.045, "mean_absolute_difference_as_percent_of_the_mean_size": 20.7, "mean_absolute_difference_in_changes_between_members_as_percent_of_their_mean_size": null}, "CCSD(T) on a cluster against r²SCAN+rVV10": {"on_each_member's_sign": {"agree": 3, "disagree": 0}, "on_each_pair's_order": {"agree": 0, "disagree": 0, "too_close_to_tell": 3}, "mean_difference": 0.127, "mean_absolute_difference_as_percent_of_the_mean_size": 59.4, "mean_absolute_difference_in_changes_between_members_as_percent_of_their_mean_size": null}, "ωB97M-V on a cluster against r²SCAN+rVV10": {"on_each_member's_sign": {"agree": 3, "disagree": 0}, "on_each_pair's_order": {"agree": 0, "disagree": 0, "too_close_to_tell": 3}, "mean_difference": 0.143, "mean_absolute_difference_as_percent_of_the_mean_size": 67.2, "mean_absolute_difference_in_changes_between_members_as_percent_of_their_mean_size": null}}}, {"quantity": "the largest rise on the whole way from the reactants to the products, any desorption included, in eV", "methods_and_checks": [{"for": ["Br", "Cl", "H"], "about": "Plane-wave PAW DFT on slabs in the DFT code, with no zero-point terms. A learned potential proposed the structures, r²SCAN+rVV10 converged them, and any other method is a single point on those. This sort of step missed our check against measurements. Against 3 measured activation energies of hydrides' and HCl's sticking on Si(001) and Ge(001), with zero-point terms added and the lowest of our mechanisms for each, r²SCAN+rVV10 was off by 0.33 eV on average (98% of their mean size), and too low in each. On the same structures the error was 0.26 eV (77%) in HSE06-D3(BJ), 0.21 eV (62%) in rev-vdW-DF2, 0.19 eV (57%) in RPBE. An apparent activation energy of sticking is only a rough measure of the saddle's energy from the gas. RPBE has no dispersion term, so can put a state that dispersion binds, as it does a large adsorbed molecule, far too high. The methods' agreement is therefore also counted without it. A value “on a cluster” is a hybrid's on the slab, corrected to the named method on a cluster that is cut from it, and so isn't independent of that hybrid's."}, {"for": ["none"], "about": "Plane-wave PAW DFT on slabs in the DFT code, with no zero-point terms. A learned potential proposed the structures, r²SCAN+rVV10 converged them, and any other method is a single point on those. This sort of step missed our check against measurements. Against 3 measured activation energies of hydrides' and HCl's sticking on Si(001) and Ge(001), with zero-point terms added and the lowest of our mechanisms for each, r²SCAN+rVV10 was off by 0.33 eV on average (98% of their mean size), and too low in each. On the same structures the error was 0.26 eV (77%) in HSE06-D3(BJ), 0.21 eV (62%) in rev-vdW-DF2, 0.19 eV (57%) in RPBE. An apparent activation energy of sticking is only a rough measure of the saddle's energy from the gas. RPBE has no dispersion term, so can put a state that dispersion binds, as it does a large adsorbed molecule, far too high. The methods' agreement is therefore also counted without it."}], "members": [{"member": "Br", "r²SCAN+rVV10": 0.21, "CCSD(T) on a cluster": 0.34, "HSE06-D3(BJ)": 0.24, "rev-vdW-DF2": 0.28, "RPBE": 0.3, "ωB97M-V on a cluster": 0.36}, {"member": "Cl", "r²SCAN+rVV10": 0.23, "CCSD(T) on a cluster": 0.36, "HSE06-D3(BJ)": 0.25, "rev-vdW-DF2": 0.3, "RPBE": 0.26, "ωB97M-V on a cluster": 0.38}, {"member": "H", "r²SCAN+rVV10": 0.2, "CCSD(T) on a cluster": 0.32, "HSE06-D3(BJ)": 0.21, "rev-vdW-DF2": 0.28, "RPBE": 0.34, "ωB97M-V on a cluster": 0.33}, {"member": "none", "note": "Its own record lists a doubt.", "r²SCAN+rVV10": 0.23, "HSE06-D3(BJ)": 0.26, "rev-vdW-DF2": 0.3, "RPBE": 0.28}], "agreement": {"margin": 0.03, "all methods but CCSD(T) on a cluster and RPBE and ωB97M-V on a cluster": {"on_each_member's_sign": {"agree": 4, "disagree": 0}, "on_each_pair's_order": {"agree": 0, "disagree": 0, "too_close_to_tell": 6}}, "all methods": {"on_each_member's_sign": {"agree": 4, "disagree": 0}, "on_each_pair's_order": {"agree": 0, "disagree": 2, "too_close_to_tell": 4}}, "HSE06-D3(BJ) against r²SCAN+rVV10": {"on_each_member's_sign": {"agree": 4, "disagree": 0}, "on_each_pair's_order": {"agree": 0, "disagree": 0, "too_close_to_tell": 6}, "mean_difference": 0.0225, "mean_absolute_difference_as_percent_of_the_mean_size": 10.3, "mean_absolute_difference_in_changes_between_members_as_percent_of_their_mean_size": null}, "rev-vdW-DF2 against r²SCAN+rVV10": {"on_each_member's_sign": {"agree": 4, "disagree": 0}, "on_each_pair's_order": {"agree": 0, "disagree": 0, "too_close_to_tell": 6}, "mean_difference": 0.0725, "mean_absolute_difference_as_percent_of_the_mean_size": 33.3, "mean_absolute_difference_in_changes_between_members_as_percent_of_their_mean_size": null}, "RPBE against r²SCAN+rVV10": {"on_each_member's_sign": {"agree": 4, "disagree": 0}, "on_each_pair's_order": {"agree": 0, "disagree": 0, "too_close_to_tell": 6}, "mean_difference": 0.0775, "mean_absolute_difference_as_percent_of_the_mean_size": 35.6, "mean_absolute_difference_in_changes_between_members_as_percent_of_their_mean_size": null}, "CCSD(T) on a cluster against r²SCAN+rVV10": {"on_each_member's_sign": {"agree": 3, "disagree": 0}, "on_each_pair's_order": {"agree": 0, "disagree": 0, "too_close_to_tell": 3}, "mean_difference": 0.127, "mean_absolute_difference_as_percent_of_the_mean_size": 59.4, "mean_absolute_difference_in_changes_between_members_as_percent_of_their_mean_size": null}, "ωB97M-V on a cluster against r²SCAN+rVV10": {"on_each_member's_sign": {"agree": 3, "disagree": 0}, "on_each_pair's_order": {"agree": 0, "disagree": 0, "too_close_to_tell": 3}, "mean_difference": 0.143, "mean_absolute_difference_as_percent_of_the_mean_size": 67.2, "mean_absolute_difference_in_changes_between_members_as_percent_of_their_mean_size": null}}}, {"quantity": "the saddle's energy from the gas, in eV", "methods_and_checks": [{"for": ["Br", "Cl", "H"], "about": "Plane-wave PAW DFT on slabs in the DFT code, with no zero-point terms. A learned potential proposed the structures, r²SCAN+rVV10 converged them, and any other method is a single point on those. This sort of step missed our check against measurements. Against 3 measured activation energies of hydrides' and HCl's sticking on Si(001) and Ge(001), with zero-point terms added and the lowest of our mechanisms for each, r²SCAN+rVV10 was off by 0.33 eV on average (98% of their mean size), and too low in each. On the same structures the error was 0.26 eV (77%) in HSE06-D3(BJ), 0.21 eV (62%) in rev-vdW-DF2, 0.19 eV (57%) in RPBE. An apparent activation energy of sticking is only a rough measure of the saddle's energy from the gas. RPBE has no dispersion term, so can put a state that dispersion binds, as it does a large adsorbed molecule, far too high. The methods' agreement is therefore also counted without it. A value “on a cluster” is a hybrid's on the slab, corrected to the named method on a cluster that is cut from it, and so isn't independent of that hybrid's."}, {"for": ["none"], "about": "Plane-wave PAW DFT on slabs in the DFT code, with no zero-point terms. A learned potential proposed the structures, r²SCAN+rVV10 converged them, and any other method is a single point on those. This sort of step missed our check against measurements. Against 3 measured activation energies of hydrides' and HCl's sticking on Si(001) and Ge(001), with zero-point terms added and the lowest of our mechanisms for each, r²SCAN+rVV10 was off by 0.33 eV on average (98% of their mean size), and too low in each. On the same structures the error was 0.26 eV (77%) in HSE06-D3(BJ), 0.21 eV (62%) in rev-vdW-DF2, 0.19 eV (57%) in RPBE. An apparent activation energy of sticking is only a rough measure of the saddle's energy from the gas. RPBE has no dispersion term, so can put a state that dispersion binds, as it does a large adsorbed molecule, far too high. The methods' agreement is therefore also counted without it."}], "members": [{"member": "Br", "r²SCAN+rVV10": -0.34, "CCSD(T) on a cluster": -0.19, "HSE06-D3(BJ)": -0.46, "rev-vdW-DF2": -0.24, "RPBE": 0.3, "ωB97M-V on a cluster": -0.28}, {"member": "Cl", "r²SCAN+rVV10": -0.32, "CCSD(T) on a cluster": -0.16, "HSE06-D3(BJ)": -0.43, "rev-vdW-DF2": -0.22, "RPBE": 0.24, "ωB97M-V on a cluster": -0.25}, {"member": "H", "r²SCAN+rVV10": -0.1, "CCSD(T) on a cluster": 0.08, "HSE06-D3(BJ)": -0.2, "rev-vdW-DF2": 0.0, "RPBE": 0.34, "ωB97M-V on a cluster": -0.03}, {"member": "none", "note": "Its own record lists a doubt.", "r²SCAN+rVV10": -0.18, "HSE06-D3(BJ)": -0.24, "rev-vdW-DF2": -0.06, "RPBE": 0.29}], "agreement": {"margin": 0.03, "all methods but CCSD(T) on a cluster and RPBE and ωB97M-V on a cluster": {"on_each_member's_sign": {"agree": 3, "disagree": 0, "too_close_to_tell": 1}, "on_each_pair's_order": {"agree": 5, "disagree": 0, "too_close_to_tell": 1}}, "all methods": {"on_each_member's_sign": {"agree": 0, "disagree": 4}, "on_each_pair's_order": {"agree": 4, "disagree": 0, "too_close_to_tell": 2}}, "HSE06-D3(BJ) against r²SCAN+rVV10": {"on_each_member's_sign": {"agree": 4, "disagree": 0}, "on_each_pair's_order": {"agree": 5, "disagree": 0, "too_close_to_tell": 1}, "mean_difference": -0.0975, "mean_absolute_difference_as_percent_of_the_mean_size": 41.5, "mean_absolute_difference_in_changes_between_members_as_percent_of_their_mean_size": 22.1}, "rev-vdW-DF2 against r²SCAN+rVV10": {"on_each_member's_sign": {"agree": 3, "disagree": 0, "too_close_to_tell": 1}, "on_each_pair's_order": {"agree": 5, "disagree": 0, "too_close_to_tell": 1}, "mean_difference": 0.105, "mean_absolute_difference_as_percent_of_the_mean_size": 44.7, "mean_absolute_difference_in_changes_between_members_as_percent_of_their_mean_size": 7.0}, "RPBE against r²SCAN+rVV10": {"on_each_member's_sign": {"agree": 0, "disagree": 4}, "on_each_pair's_order": {"agree": 4, "disagree": 0, "too_close_to_tell": 2}, "mean_difference": 0.528, "mean_absolute_difference_as_percent_of_the_mean_size": 224.5, "mean_absolute_difference_in_changes_between_members_as_percent_of_their_mean_size": 80.2}, "CCSD(T) on a cluster against r²SCAN+rVV10": {"on_each_member's_sign": {"agree": 2, "disagree": 1}, "on_each_pair's_order": {"agree": 2, "disagree": 0, "too_close_to_tell": 1}, "mean_difference": 0.163, "mean_absolute_difference_as_percent_of_the_mean_size": 64.5, "mean_absolute_difference_in_changes_between_members_as_percent_of_their_mean_size": 12.5}, "ωB97M-V on a cluster against r²SCAN+rVV10": {"on_each_member's_sign": {"agree": 2, "disagree": 0, "too_close_to_tell": 1}, "on_each_pair's_order": {"agree": 2, "disagree": 0, "too_close_to_tell": 1}, "mean_difference": 0.0667, "mean_absolute_difference_as_percent_of_the_mean_size": 26.3, "mean_absolute_difference_in_changes_between_members_as_percent_of_their_mean_size": 4.2}}}, {"quantity": "the adsorption energy, in eV", "methods_and_checks": [{"for": ["Br", "Cl", "H"], "about": "Plane-wave PAW DFT on slabs in the DFT code, with no zero-point terms. A learned potential proposed the structures, r²SCAN+rVV10 converged them, and any other method is a single point on those. This sort of step missed our check against measurements. Against 3 measured activation energies of hydrides' and HCl's sticking on Si(001) and Ge(001), with zero-point terms added and the lowest of our mechanisms for each, r²SCAN+rVV10 was off by 0.33 eV on average (98% of their mean size), and too low in each. On the same structures the error was 0.26 eV (77%) in HSE06-D3(BJ), 0.21 eV (62%) in rev-vdW-DF2, 0.19 eV (57%) in RPBE. An apparent activation energy of sticking is only a rough measure of the saddle's energy from the gas. RPBE has no dispersion term, so can put a state that dispersion binds, as it does a large adsorbed molecule, far too high. The methods' agreement is therefore also counted without it. A value “on a cluster” is a hybrid's on the slab, corrected to the named method on a cluster that is cut from it, and so isn't independent of that hybrid's."}, {"for": ["none"], "about": "Plane-wave PAW DFT on slabs in the DFT code, with no zero-point terms. A learned potential proposed the structures, r²SCAN+rVV10 converged them, and any other method is a single point on those. This sort of step missed our check against measurements. Against 3 measured activation energies of hydrides' and HCl's sticking on Si(001) and Ge(001), with zero-point terms added and the lowest of our mechanisms for each, r²SCAN+rVV10 was off by 0.33 eV on average (98% of their mean size), and too low in each. On the same structures the error was 0.26 eV (77%) in HSE06-D3(BJ), 0.21 eV (62%) in rev-vdW-DF2, 0.19 eV (57%) in RPBE. An apparent activation energy of sticking is only a rough measure of the saddle's energy from the gas. RPBE has no dispersion term, so can put a state that dispersion binds, as it does a large adsorbed molecule, far too high. The methods' agreement is therefore also counted without it."}], "members": [{"member": "Br", "r²SCAN+rVV10": -0.56, "CCSD(T) on a cluster": -0.54, "HSE06-D3(BJ)": -0.69, "rev-vdW-DF2": -0.52, "RPBE": 0.06, "ωB97M-V on a cluster": -0.64}, {"member": "Cl", "r²SCAN+rVV10": -0.55, "CCSD(T) on a cluster": -0.52, "HSE06-D3(BJ)": -0.68, "rev-vdW-DF2": -0.52, "RPBE": -0.02, "ωB97M-V on a cluster": -0.62}, {"member": "H", "r²SCAN+rVV10": -0.3, "CCSD(T) on a cluster": -0.24, "HSE06-D3(BJ)": -0.41, "rev-vdW-DF2": -0.29, "RPBE": 0.07, "ωB97M-V on a cluster": -0.36}, {"member": "none", "note": "Its own record lists a doubt.", "r²SCAN+rVV10": -0.41, "HSE06-D3(BJ)": -0.5, "rev-vdW-DF2": -0.36, "RPBE": 0.01}], "agreement": {"margin": 0.03, "all methods but CCSD(T) on a cluster and RPBE and ωB97M-V on a cluster": {"on_each_member's_sign": {"agree": 4, "disagree": 0}, "on_each_pair's_order": {"agree": 5, "disagree": 0, "too_close_to_tell": 1}}, "all methods": {"on_each_member's_sign": {"agree": 0, "disagree": 2, "too_close_to_tell": 2}, "on_each_pair's_order": {"agree": 2, "disagree": 1, "too_close_to_tell": 3}}, "HSE06-D3(BJ) against r²SCAN+rVV10": {"on_each_member's_sign": {"agree": 4, "disagree": 0}, "on_each_pair's_order": {"agree": 5, "disagree": 0, "too_close_to_tell": 1}, "mean_difference": -0.115, "mean_absolute_difference_as_percent_of_the_mean_size": 25.3, "mean_absolute_difference_in_changes_between_members_as_percent_of_their_mean_size": 15.2}, "rev-vdW-DF2 against r²SCAN+rVV10": {"on_each_member's_sign": {"agree": 4, "disagree": 0}, "on_each_pair's_order": {"agree": 5, "disagree": 0, "too_close_to_tell": 1}, "mean_difference": 0.0325, "mean_absolute_difference_as_percent_of_the_mean_size": 7.1, "mean_absolute_difference_in_changes_between_members_as_percent_of_their_mean_size": 14.1}, "RPBE against r²SCAN+rVV10": {"on_each_member's_sign": {"agree": 0, "disagree": 2, "too_close_to_tell": 2}, "on_each_pair's_order": {"agree": 2, "disagree": 1, "too_close_to_tell": 3}, "mean_difference": 0.485, "mean_absolute_difference_as_percent_of_the_mean_size": 106.6, "mean_absolute_difference_in_changes_between_members_as_percent_of_their_mean_size": 93.5}, "CCSD(T) on a cluster against r²SCAN+rVV10": {"on_each_member's_sign": {"agree": 3, "disagree": 0}, "on_each_pair's_order": {"agree": 2, "disagree": 0, "too_close_to_tell": 1}, "mean_difference": 0.0367, "mean_absolute_difference_as_percent_of_the_mean_size": 7.8, "mean_absolute_difference_in_changes_between_members_as_percent_of_their_mean_size": 15.4}, "ωB97M-V on a cluster against r²SCAN+rVV10": {"on_each_member's_sign": {"agree": 3, "disagree": 0}, "on_each_pair's_order": {"agree": 2, "disagree": 0, "too_close_to_tell": 1}, "mean_difference": -0.07, "mean_absolute_difference_as_percent_of_the_mean_size": 14.9, "mean_absolute_difference_in_changes_between_members_as_percent_of_their_mean_size": 7.7}}}, {"quantity": "the reaction energy, in eV", "methods_and_checks": [{"for": ["Br", "Cl", "H"], "about": "Plane-wave PAW DFT on slabs in the DFT code, with no zero-point terms. A learned potential proposed the structures, r²SCAN+rVV10 converged them, and any other method is a single point on those. This sort of step missed our check against measurements. Against 3 measured activation energies of hydrides' and HCl's sticking on Si(001) and Ge(001), with zero-point terms added and the lowest of our mechanisms for each, r²SCAN+rVV10 was off by 0.33 eV on average (98% of their mean size), and too low in each. On the same structures the error was 0.26 eV (77%) in HSE06-D3(BJ), 0.21 eV (62%) in rev-vdW-DF2, 0.19 eV (57%) in RPBE. An apparent activation energy of sticking is only a rough measure of the saddle's energy from the gas. RPBE has no dispersion term, so can put a state that dispersion binds, as it does a large adsorbed molecule, far too high. The methods' agreement is therefore also counted without it. A value “on a cluster” is a hybrid's on the slab, corrected to the named method on a cluster that is cut from it, and so isn't independent of that hybrid's."}, {"for": ["none"], "about": "Plane-wave PAW DFT on slabs in the DFT code, with no zero-point terms. A learned potential proposed the structures, r²SCAN+rVV10 converged them, and any other method is a single point on those. This sort of step missed our check against measurements. Against 3 measured activation energies of hydrides' and HCl's sticking on Si(001) and Ge(001), with zero-point terms added and the lowest of our mechanisms for each, r²SCAN+rVV10 was off by 0.33 eV on average (98% of their mean size), and too low in each. On the same structures the error was 0.26 eV (77%) in HSE06-D3(BJ), 0.21 eV (62%) in rev-vdW-DF2, 0.19 eV (57%) in RPBE. An apparent activation energy of sticking is only a rough measure of the saddle's energy from the gas. RPBE has no dispersion term, so can put a state that dispersion binds, as it does a large adsorbed molecule, far too high. The methods' agreement is therefore also counted without it."}], "members": [{"member": "Br", "r²SCAN+rVV10": -2.39, "CCSD(T) on a cluster": -2.38, "HSE06-D3(BJ)": -2.49, "rev-vdW-DF2": -2.15, "RPBE": -1.6, "ωB97M-V on a cluster": -2.42}, {"member": "Cl", "r²SCAN+rVV10": -2.41, "CCSD(T) on a cluster": -2.39, "HSE06-D3(BJ)": -2.5, "rev-vdW-DF2": -2.18, "RPBE": -1.68, "ωB97M-V on a cluster": -2.43}, {"member": "H", "r²SCAN+rVV10": -2.36, "CCSD(T) on a cluster": -2.33, "HSE06-D3(BJ)": -2.45, "rev-vdW-DF2": -2.15, "RPBE": -1.8, "ωB97M-V on a cluster": -2.38}, {"member": "none", "note": "Its own record lists a doubt.", "r²SCAN+rVV10": -2.28, "HSE06-D3(BJ)": -2.33, "rev-vdW-DF2": -2.04, "RPBE": -1.69}], "agreement": {"margin": 0.03, "all methods but CCSD(T) on a cluster and RPBE and ωB97M-V on a cluster": {"on_each_member's_sign": {"agree": 4, "disagree": 0}, "on_each_pair's_order": {"agree": 3, "disagree": 0, "too_close_to_tell": 3}}, "all methods": {"on_each_member's_sign": {"agree": 4, "disagree": 0}, "on_each_pair's_order": {"agree": 1, "disagree": 3, "too_close_to_tell": 2}}, "HSE06-D3(BJ) against r²SCAN+rVV10": {"on_each_member's_sign": {"agree": 4, "disagree": 0}, "on_each_pair's_order": {"agree": 4, "disagree": 0, "too_close_to_tell": 2}, "mean_difference": -0.0825, "mean_absolute_difference_as_percent_of_the_mean_size": 3.5, "mean_absolute_difference_in_changes_between_members_as_percent_of_their_mean_size": 35.7}, "rev-vdW-DF2 against r²SCAN+rVV10": {"on_each_member's_sign": {"agree": 4, "disagree": 0}, "on_each_pair's_order": {"agree": 3, "disagree": 0, "too_close_to_tell": 3}, "mean_difference": 0.23, "mean_absolute_difference_as_percent_of_the_mean_size": 9.7, "mean_absolute_difference_in_changes_between_members_as_percent_of_their_mean_size": 23.8}, "RPBE against r²SCAN+rVV10": {"on_each_member's_sign": {"agree": 4, "disagree": 0}, "on_each_pair's_order": {"agree": 1, "disagree": 2, "too_close_to_tell": 3}, "mean_difference": 0.667, "mean_absolute_difference_as_percent_of_the_mean_size": 28.3, "mean_absolute_difference_in_changes_between_members_as_percent_of_their_mean_size": 197.6}, "CCSD(T) on a cluster against r²SCAN+rVV10": {"on_each_member's_sign": {"agree": 3, "disagree": 0}, "on_each_pair's_order": {"agree": 1, "disagree": 0, "too_close_to_tell": 2}, "mean_difference": 0.02, "mean_absolute_difference_as_percent_of_the_mean_size": 0.8, "mean_absolute_difference_in_changes_between_members_as_percent_of_their_mean_size": 40.0}, "ωB97M-V on a cluster against r²SCAN+rVV10": {"on_each_member's_sign": {"agree": 3, "disagree": 0}, "on_each_pair's_order": {"agree": 1, "disagree": 0, "too_close_to_tell": 2}, "mean_difference": -0.0233, "mean_absolute_difference_as_percent_of_the_mean_size": 1.0, "mean_absolute_difference_in_changes_between_members_as_percent_of_their_mean_size": 20.0}}}]}